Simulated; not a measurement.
{"formula": "V2CoNi", "space_group": "P4/mmm", "property": "orbital make-up of the electronic states", "method": {"name": "r²SCAN, with Löwdin's projections of the states", "program": "our DFT code", "known_error": "In our tests on 61 crystals, our DFT code and VASP agreed within 0.05 eV on a centre and 1 point on a share nine times in ten, but another choice of orbitals often changes a share by 10 to 60% of itself, and typically moves a centre by 0.1 eV, or by 0.3 for an early metal's d and 0.7 for a metal's p."}, "notes": ["Our DFT code projects the states on free atoms' orbitals, made orthogonal by Löwdin's method, and our own script averages over energy, so counts and shares are approximate.", "A shell's centre is the mean energy of the middle 80% of its filled states, over all its element's atoms, and its marks are the means around their 10% and 90% points. Its count includes its share of the bonds, so a formally empty shell has one too.", "Energies are from the Fermi level, and states are counted down to −12 eV, or −17 for V 3d. A shell may have gaps between its marks, so its centre is a mean and needn't be a level. Weight in a distant band can pull a mark far out, and the centre too.", "Densities of states are of both spins, and are converged to about 5%, except beside narrow peaks and in dips. Those at the Fermi level are averaged over about 0.1 eV, so beside a steep edge they take in its tail.", "The rest of the states lies in shells that aren't named, such as most elements' outer s, or in no orbital, as between the atoms. Most metals' empty p shells aren't projected on, so their neighbours' counts and shares take in part of that weight.", "The remaining notes are on the crystal's structure and ground state.", "r²SCAN puts the magnetic metals Cr, Fe and Co too low in energy beside many of their compounds, so one that has been made can seem unstable, most of all where that element is among its competing phases.", "r²SCAN can give a metal moments that are too large, or that the real one lacks, and can choose the wrong order."], "values": {"filled_shells": {"V 3d": {"electrons_per_atom": 4.0, "centre_eV": -1.96, "lower_mark_eV": -4.2, "upper_mark_eV": -0.3}, "Co 3d": {"electrons_per_atom": 7.8, "centre_eV": -2.3, "lower_mark_eV": -3.9, "upper_mark_eV": -0.9}, "Ni 3d": {"electrons_per_atom": 8.8, "centre_eV": -2.53, "lower_mark_eV": -3.9, "upper_mark_eV": -1.1}}, "states_at_the_fermi_level_per_eV_per_atom": 0.86, "mean_states_per_eV_per_atom_in_ranges_from_the_fermi_level": {"−1.5 to 0 eV": 1.33, "−0.3 to 0 eV": 0.9, "0 to 0.3 eV": 0.82, "0 to 1.5 eV": 1.01}, "shares_at_the_fermi_level_percent": {"V 3d": 66, "Ni 3d": 13, "Co 3d": 12, "the rest": 9}, "states_at_the_fermi_level_per_eV_per_atom_of_its_element": {"V 3d": 1.14, "Co 3d": 0.42, "Ni 3d": 0.45}}, "structure": {"cell": {"a": 3.6, "c": 3.58}, "sites": [["V", "2e", 0, 0.5, 0.5], ["Co", "1a", 0, 0, 0], ["Ni", "1c", 0.5, 0.5, 0]], "relaxed_in": "r²SCAN", "starting_structure": "a calculated one from the Alexandria database"}, "ground_state": {"method": "r²SCAN", "program": "our DFT code", "energy_above_hull_meV_per_atom": 63, "magnetic_order": "antiferromagnetic"}, "notes_on_the_results": {"notes": ["Within 1.5 eV of the Fermi level the density of states, per eV and atom and averaged over about 0.1 eV, is highest (1.67) at −1.25 eV. Within 1.5 eV of the Fermi level it is lowest (0.79) at +0.25 eV."]}, "run_times": {"this_property": ["Our DFT code, r²SCAN single point with density of states (8 atoms, 500 k-points, 2,916-point k-mesh for the density of states, spin-polarised): 25 s on 16 vCPUs (AMD EPYC)."]}}